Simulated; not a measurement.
{"formula": "Rh2Pt2Cu", "space_group": "C2/m", "property": "Bader charges", "method": {"name": "r²SCAN, with Bader's analysis of the density", "program": "our DFT code", "known_error": "In our tests on over 100 crystals, our DFT code's and VASP's mean charges of an element differed by 0.01 e in the median, and by about 0.3 e at most, in perchlorates, where our DFT code's match a calculation with all the electrons."}, "notes": ["A Bader charge is not an oxidation state: in a salt it's usually smaller, and in an alloy it also counts how the atoms share the space.", "Our own script averages the atoms' charges, and gives any maximum of the density on a bond between two like atoms of a non-metal or metalloid to those atoms.", "Electrons between the atoms, as in an electride, count as an atom's unless the density has a maximum there.", "The values leave out spin–orbit coupling."], "structure": {"cell": {"a": 8.511, "b": 3.83, "c": 6.027, "beta": 134.66}, "sites": [["Rh", "4i", 0.1954, 0, 0.588], ["Pt", "4i", 0.3981, 0, 0.1935], ["Cu", "2a", 0, 0, 0]], "relaxed_in": "r²SCAN", "starting_structure": "a calculated one from the Alexandria database"}, "values": {"mean_charges_e": {"Rh": 0.1, "Pt": -0.28, "Cu": 0.36}, "mean_basin_volumes_Å3": {"Rh": 13.8, "Pt": 16.0, "Cu": 10.2}}, "ground_state": {"method": "r²SCAN", "program": "our DFT code", "energy_above_hull_meV_per_atom": 46, "magnetic_order": "none"}, "run_times": {"this_property": ["Our DFT code, r²SCAN single point with Bader charges (5 atoms, 1,296 k-points): 51 s on 4 vCPUs (Intel Xeon)."]}}